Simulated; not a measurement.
{"material": "amorphous Si₂N₂O", "defect": "Cl in place of N", "method": "These results are calculated by density functional theory, in the hybrid HSE06 unless a key names another functional. The film is modelled by 6 periodic cells, with no surface, which were chosen from 32 for a low energy, a wide gap and few dangling bonds. First the learned potential PET-MAD-S 1.6 quenched 1 from the melt at about 60 K/ps, with springs to keep hot anions from pairing; learned NEP potentials quenched 5 from the melt at about 4 K/ps and a chosen density, with springs against gas molecules, and the learned PET-MAD-S 1.6 annealed those. r²SCAN then aged each by keeping whichever of over 100 local disturbances lowered it, and r²SCAN+rVV10 relaxed it to zero stress. Plain r²SCAN then relaxed its atoms once more. Each site is a random N atom of a cell. The film only relaxes about the defect, and isn't melted or annealed with it, so an impurity that was there during growth may be bonded otherwise. Our plane-wave PAW DFT code relaxed each charge at fixed volume and spin, first in r²SCAN (500 eV) from distorted starts and from the neighbouring charges' structures, and then in HSE06 (450 eV) from the best of those, at the k-point (¼, ¼, ¼), with Γ too for the band edges. Spin–orbit coupling and zero-point motion are left out. Charged cells have Kumagai and Oba's correction, and vertical levels that of Gake et al., both in our own code, with the film's dielectric constants from perturbation theory in r²SCAN, at Γ in one to three of its cells. A carrier that is trapped away from the defect gets a point charge of its own, even in a neutral cell. Where such a neutral has one pair and no spin, the defect's point charge is shifted by the dipole of the ions' moves. With a distant carrier the correction is rough, and can be off by more than the error stated below.", "known_error": "In our tests, mostly on vacancies, H and main-group guests in oxides and nitrides, a site's thermodynamic level in HSE06 moved by 0.05 eV in VASP at the same structures (root mean square), by 0.2 in a cell four times as large, and by 0.2 with 60% more starts, which moved a mean of six sites by 0.1. Most hardly moved, and a few by 1 eV or more. Those starts moved HSE06's vertical levels by 0.4 eV, and formation energies in both HSE06 and r²SCAN by 0.2, apart from two sites in Si₃N₄. Where we compared them, HSE06's gaps of such cells lay from about 1.5 eV under measured ones (SiO₂ and AlN) to about 1 over (Nb₂O₅), so whether a level near an edge is in a real film's gap isn't settled.", "check_against_measurements": "We found no measured level of an identified defect in an amorphous nitride. In HSE06, eleven vertical levels in amorphous oxides were 0.9 eV from measured absorption, photoemission and detrapping energies (root mean square), which misses our bar of 0.6, though an absorption also has the attraction that these leave out. The error in a change was 1.2 eV, against 2.1 for predicting none. HSE06's thermodynamic levels in two silicate glasses failed against redox potentials in melts: under 80% of pairs were in order, and changes were worse than predicting none. A melt compensates each charge and these cells don't, and the errors follow the defect's charge, by about 1 eV for each unit.", "warnings": ["Some of these results are doubtful; see the notes after them."], "definitions": "A level is the Fermi level at which two relaxed charges are equal in energy, whatever barrier lies between them. A vertical level keeps the atoms of its first charge, and has no attraction between electron and hole. Each method's edges are its own highest filled and lowest empty levels of the same cell with nothing added. They can be tail states, and they and the film's own traps can lie on the miscoordinated atoms that a fast quench leaves. U is the level at which a charge gains an electron less that at which it loses one. It is given only at sites where every carrier is on or beside the defect, so its mean needn't be the difference of the mean levels. A carrier counts as spread if under about half of it lies in a sphere of 15 atoms' volume. So small a cell can't hold a shallow, hydrogen-like state. A state with no unpaired electron is spin-restricted. Each method has its own state of each charge, which is the lowest that it found before any correction, except that one with a spread carrier has to be 0.7 eV lower to count, and one with a carrier trapped elsewhere 0.5 eV. Charges that weren't tried can be lower, as the film itself can trap further carriers. A bond is any contact within 0.45 Å of the covalent radii's sum that no third atom bridges at over 80°. But two cations, or two anions, that have two N or O neighbours in common count as bonded only if they share a filled orbital near the gap. Formation energies have the Fermi level at the method's own valence edge, and exchange atoms with Cl₂ molecules and N₂ molecules. They leave out what the glass itself gained, where undoing the defect shows a gain. An atom's spin or share is that in its Voronoi cell. Where a state lists contacts between the film's cations, two that have an N or O neighbour in common appear only if they share a filled orbital near the gap. A real bond can be missing from that list.", "charges_tried": ["+2", "+1", "0", "−1"], "site": "1 of 6", "place_angstrom": [9.26, 0.19, 4.24], "bonds_of_the_N_that_was_there_in_r2scan": "Si at 1.75, Si at 1.76, Si at 1.85 Å", "the_host_cells_atoms_by_number_of_bonds_in_r2scan": {"N": {"3": 44}, "O": {"2": 22}, "Si": {"4": 44}}, "structure_before_relaxing_made_from_the_r2scan_host": {"lattice_angstrom": [[11.022, -0.137, 0.061], [-0.137, 10.921, 0.035], [0.061, 0.035, 10.791]], "positions_angstrom": {"N1": [3.45, 0.89, 3.95], "N2": [7.99, 3.3, 9.17], "N3": [1.53, 9.65, 4.34], "N4": [6.12, 5.06, 7.89], "N5": [3.49, 0.44, 9.02], "N6": [10.26, 2.83, 3.14], "N7": [5.55, 7.4, 6.23], "N8": [6.37, 1.04, 4.39], "N9": [5.03, 4.61, 10.49], "N10": [3.64, 9.05, 10.58], "N11": [4.93, 0.68, 6.58], "N12": [4.88, 2.7, 8.5], "N13": [4.54, 2.79, 2.05], "N14": [6.62, 2.12, 0.44], "N15": [1.38, 8.79, 1.58], "N16": [0.16, 9.2, 6.72], "N17": [6.08, 4.74, 2.17], "N18": [4.64, 6.94, 9.14], "N19": [0.5, 1.02, 10.42], "N20": [4.67, 9.4, 4.94], "N21": [1.73, 7.89, 9.53], "N22": [10.86, 1.03, 7.78], "N23": [0.22, 6.28, 5.93], "N24": [6.95, 2.76, 6.6], "N25": [2.53, 2.38, 7.16], "N26": [7.3, 9.43, 4.46], "N27": [10.36, 9.59, 9.31], "N28": [8.84, 5.11, 7.34], "N29": [10.56, 7.89, 3.03], "N30": [3.05, 0.75, 0.91], "N31": [2.53, 7.8, 6.18], "N32": [8.3, 6.75, 2.13], "N33": [10.37, 7.36, 0.24], "N34": [9.1, 0.98, 10.05], "N35": [9.21, 7.87, 5.26], "N36": [0.75, 1.43, 5.12], "N37": [8.6, 5.72, 10.04], "N38": [2.05, 6.96, 3.7], "N39": [0.64, 3.85, 7.04], "N40": [9.79, 4.44, 0.94], "N41": [3.1, 6.57, 0.95], "N42": [4.09, 9.12, 7.78], "N43": [10.11, 7.2, 8.21], "O44": [8.88, 10.09, 6.84], "O45": [9.87, 9.85, 1.2], "O46": [10.54, 3.34, 9.5], "O47": [2.37, 10.61, 6.56], "O48": [6.84, 0.93, 8.58], "O49": [6.06, 7.17, 3.55], "O50": [3.49, 4.93, 3.18], "O51": [5.25, 3.57, 4.64], "O52": [3.29, 4.76, 8.22], "O53": [2.64, 5.07, 5.75], "O54": [0.96, 5.16, 2.22], "O55": [7.74, 3.3, 3.99], "O56": [2.48, 2.73, 9.91], "O57": [1.22, 2.88, 1.32], "O58": [0.76, 0.7, 2.84], "O59": [7.61, 0.08, 2.02], "O60": [5.17, 0.2, 2.26], "O61": [9.73, 3.52, 5.61], "O62": [5.55, 10.76, 10.72], "O63": [5.86, 6.99, 0.84], "O64": [9.43, 5.41, 3.97], "O65": [7.38, 7.38, 8.23], "Si66": [5.92, 6.76, 7.84], "Si67": [9.25, 3.81, 4.11], "Si68": [10.39, 4.69, 6.56], "Si69": [5.65, 3.52, 0.91], "Si70": [5.9, 1.73, 7.52], "Si71": [6.59, 2.67, 4.93], "Si72": [6.59, 6.4, 2.18], "Si73": [6.31, 0.56, 1.16], "Si74": [4.82, 4.06, 3.15], "Si75": [1.79, 0.45, 4.12], "Si76": [10.37, 7.54, 6.53], "Si77": [-0.01, 8.1, 9.4], "Si78": [3.89, 10.71, 10.58], "Si79": [7.62, 0.06, 3.66], "Si80": [3.29, 2.1, 8.67], "Si81": [8.79, 9.6, 5.28], "Si82": [3.92, 1.23, 2.32], "Si83": [9.26, 6.14, 0.75], "Si84": [4.81, 4.37, 8.78], "Si85": [4.87, 0.24, 4.88], "Si86": [9.22, 4.12, 10.12], "Si87": [6.03, 8.3, 4.73], "Si88": [10.08, 10.69, 10.61], "Si89": [1.87, 6.44, 5.35], "Si90": [4.15, 8.36, 6.25], "Si91": [1.65, 9.28, 5.99], "Si92": [9.28, 7.0, 3.66], "Si93": [0.86, 2.12, 6.69], "Si94": [7.5, 4.04, 7.65], "Si95": [10.61, 1.26, 3.86], "Si96": [2.34, 4.12, 7.06], "Si97": [3.67, 10.72, 7.55], "Si98": [4.69, 6.29, 10.82], "Si99": [10.53, 1.73, 9.34], "Si100": [10.69, 8.48, 1.47], "Si101": [2.33, 8.04, 0.41], "Si102": [8.66, 6.42, 8.5], "Si103": [7.6, 1.76, 9.76], "Si104": [0.05, 3.86, 1.82], "Si105": [10.28, 10.24, 7.7], "Si106": [1.23, 8.39, 3.25], "Si107": [1.76, 1.75, 0.3], "Si108": [2.42, 5.86, 2.42], "Si109": [3.47, 8.23, 9.07], "Cl110": [9.26, 0.19, 4.24]}}, "gap_in_hse06_ev": 5.14, "gap_in_r2scan_ev": 4.16, "levels": [{"charges": "+2/+1", "above_valence_edge_in_hse06_ev": 2.21, "below_conduction_edge_in_hse06_ev": 2.92, "above_valence_edge_in_r2scan_ev": 1.44, "notes_on_hse06": ["Here a carrier lies mainly on the film's atoms beyond the defect's first neighbours at charge +1, in a trap that the film has anyway or that the defect made."]}, {"charges": "+1/0", "above_valence_edge_in_hse06_ev": 2.14, "below_conduction_edge_in_hse06_ev": 3.0, "above_valence_edge_in_r2scan_ev": 1.55, "notes_on_hse06": ["Here a carrier lies mainly on the film's atoms beyond the defect's first neighbours at charge +1 and 0, in a trap that the film has anyway or that the defect made."]}, {"charges": "0/−1", "above_valence_edge_in_hse06_ev": 4.11, "below_conduction_edge_in_hse06_ev": 1.03, "above_valence_edge_in_r2scan_ev": 3.33, "notes_on_hse06": ["Here a carrier lies mainly on the film's atoms beyond the defect's first neighbours at charge 0 and −1, in a trap that the film has anyway or that the defect made."]}, {"charges": "+2/0", "above_valence_edge_in_hse06_ev": 2.18, "below_conduction_edge_in_hse06_ev": 2.96, "above_valence_edge_in_r2scan_ev": 1.49, "notes_on_hse06": ["Here a carrier lies mainly on the film's atoms beyond the defect's first neighbours at charge 0, in a trap that the film has anyway or that the defect made."]}], "vertical_levels": [{"from_charge": "+2", "to_charge": "+1", "above_valence_edge_in_hse06_ev": 4.04, "below_conduction_edge_in_hse06_ev": 1.09}], "states_in_hse06": [{"charge": "+2", "unpaired_electrons": 0, "lowest_of_the_charges_tried_at_fermi_levels": "below 2.18 eV", "formation_energy_in_hse06_ev": -1.18, "formation_energy_in_r2scan_ev": 0.13, "correction_included_in_hse06_ev": 1.25, "bonds_of_the_added_Cl": "Si at 2.16, Si at 2.34 Å", "unpaired_electrons_tried_in_either_method": [0], "starts": {"HSE06": 1, "r²SCAN": 8}, "largest_force_ev_per_angstrom": 0.024, "relaxed_positions_of_atoms_that_moved_over_0.15_angstrom": {"N6": [10.41, 3.11, 3.1], "N35": [9.08, 7.67, 5.38], "N36": [0.91, 1.57, 5.1], "O44": [8.75, 10.01, 6.97], "O54": [1.01, 5.32, 2.05], "O55": [7.81, 3.16, 3.95], "O58": [1.01, 0.89, 2.81], "Si79": [7.36, -0.05, 3.62], "Si81": [8.43, 9.16, 5.66], "Si87": [5.88, 8.22, 4.71], "Si95": [11.14, 1.78, 3.73], "Si104": [0.1, 4.05, 1.66], "Cl110": [9.38, 0.34, 4.27]}}, {"charge": "+1", "unpaired_electrons": 1, "carriers": "some trapped elsewhere in the film", "formation_energy_in_hse06_ev": 1.03, "formation_energy_in_r2scan_ev": 1.57, "correction_included_in_hse06_ev": 0.46, "bonds_of_the_added_Cl": "Si at 2.17, Si at 2.19 Å", "atoms_with_most_spin": [{"atom": "Si81", "spin": 0.45, "from_the_added_atom_angstrom": 3.1, "bonds": "O at 1.63, N at 1.71, N at 1.74 Å"}, {"atom": "N26", "spin": 0.13, "from_the_added_atom_angstrom": 2.8, "bonds": "Si at 1.69, Si at 1.74, Si at 1.80 Å"}], "other_minima": [{"uncorrected_energy_over_this_in_hse06_ev": 0.16, "unpaired_electrons": 1}, {"uncorrected_energy_over_this_in_hse06_ev": 0.56, "unpaired_electrons": 1, "carriers": "on or beside the defect"}, {"uncorrected_energy_over_this_in_hse06_ev": 1.06, "unpaired_electrons": 1, "carriers": "on or beside the defect"}], "unpaired_electrons_tried_in_either_method": [1], "starts": {"HSE06": 4, "r²SCAN": 12}, "largest_force_ev_per_angstrom": 0.019, "relaxed_positions_of_atoms_that_moved_over_0.15_angstrom": {"N6": [10.42, 3.1, 3.09], "N7": [5.38, 7.26, 6.23], "N35": [9.06, 7.64, 5.4], "N36": [0.93, 1.59, 5.09], "O44": [8.72, 9.98, 6.95], "O54": [1.01, 5.31, 2.05], "O58": [1.01, 0.89, 2.81], "Si79": [7.43, -0.06, 3.58], "Si81": [8.06, 8.94, 5.87], "Si95": [11.08, 1.73, 3.74], "Si104": [0.1, 4.05, 1.67], "Cl110": [9.4, 0.45, 4.33]}}, {"charge": "0", "unpaired_electrons": 0, "carriers": "some trapped elsewhere in the film", "lowest_of_the_charges_tried_at_fermi_levels": "above 2.18 eV and below 4.11 eV", "formation_energy_in_hse06_ev": 3.17, "formation_energy_in_r2scan_ev": 3.12, "correction_included_in_hse06_ev": 0.04, "bonds_of_the_added_Cl": "Si at 2.12, Si at 2.22 Å", "shortest_new_or_shortened_unbridged_contacts_between_the_films_cations": ["Si81–Si87 at 2.19 Å"], "trapped_pairs": [{"what": "a pair of electrons", "mainly_on": [{"atom": "Si81", "share": 0.23, "from_the_added_atom_angstrom": 3.2, "bonds": "O at 1.68, N at 1.73, N at 1.74, Si at 2.19 Å"}, {"atom": "N26", "share": 0.2, "from_the_added_atom_angstrom": 2.8, "bonds": "Si at 1.63, Si at 1.74, Si at 2.05 Å"}, {"atom": "Si87", "share": 0.18, "from_the_added_atom_angstrom": 4.7, "bonds": "O at 1.69, N at 1.79, N at 1.87, N at 2.05, Si at 2.19 Å"}, {"atom": "N7", "share": 0.1, "from_the_added_atom_angstrom": 6.3, "bonds": "Si at 1.66, Si at 1.71, Si at 1.87 Å"}]}], "unpaired_electrons_tried_in_either_method": [0, 2], "starts": {"HSE06": 1, "r²SCAN": 21}, "largest_force_ev_per_angstrom": 0.03, "relaxed_positions_of_atoms_that_moved_over_0.15_angstrom": {"N1": [3.58, 0.8, 3.96], "N6": [10.44, 3.1, 3.09], "N7": [5.23, 7.12, 6.3], "N20": [4.76, 9.31, 5.05], "N26": [7.5, 9.36, 4.13], "N35": [9.11, 7.63, 5.36], "N36": [0.98, 1.6, 5.09], "O44": [8.68, 9.92, 6.89], "O49": [6.1, 7.04, 3.69], "O54": [1.02, 5.3, 2.04], "O58": [1.05, 0.91, 2.81], "Si79": [7.47, -0.05, 3.5], "Si81": [8.0, 8.9, 5.73], "Si87": [6.1, 8.12, 4.98], "Si95": [11.09, 1.73, 3.75], "Si104": [0.1, 4.04, 1.66], "Si105": [10.14, 10.2, 7.65], "Cl110": [9.43, 0.55, 4.36]}}, {"charge": "−1", "unpaired_electrons": 1, "carriers": "some trapped elsewhere in the film", "lowest_of_the_charges_tried_at_fermi_levels": "above 4.11 eV", "formation_energy_in_hse06_ev": 7.28, "formation_energy_in_r2scan_ev": 6.45, "correction_included_in_hse06_ev": 0.2, "bonds_of_the_added_Cl": "Si at 2.03 Å", "shortest_new_or_shortened_unbridged_contacts_between_the_films_cations": ["Si81–Si87 at 2.19 Å"], "atoms_with_most_spin": [{"atom": "Si95", "spin": 0.61, "from_the_added_atom_angstrom": 3.1, "bonds": "O at 1.68, N at 1.71, N at 1.73 Å"}], "trapped_pairs": [{"what": "a pair of electrons", "mainly_on": [{"atom": "Si81", "share": 0.26, "from_the_added_atom_angstrom": 3.3, "bonds": "O at 1.68, N at 1.73, N at 1.75, Si at 2.19 Å"}, {"atom": "N26", "share": 0.18, "from_the_added_atom_angstrom": 2.9, "bonds": "Si at 1.66, Si at 1.75, Si at 1.90 Å"}, {"atom": "Si87", "share": 0.18, "from_the_added_atom_angstrom": 4.7, "bonds": "O at 1.70, N at 1.78, N at 1.90, N at 1.94, Si at 2.19 Å"}, {"atom": "N7", "share": 0.11, "from_the_added_atom_angstrom": 6.4, "bonds": "Si at 1.66, Si at 1.70, Si at 1.94 Å"}]}], "unpaired_electrons_tried_in_either_method": [1], "starts": {"HSE06": 1, "r²SCAN": 28}, "largest_force_ev_per_angstrom": 0.034, "relaxed_positions_of_atoms_that_moved_over_0.15_angstrom": {"N1": [3.6, 0.77, 4.01], "N6": [10.52, 3.19, 3.08], "N7": [5.24, 7.11, 6.29], "N20": [4.77, 9.31, 5.04], "N26": [7.43, 9.31, 4.15], "N35": [9.14, 7.66, 5.37], "N36": [0.97, 1.61, 5.12], "N40": [9.73, 4.54, 0.84], "O44": [8.71, 9.94, 6.89], "O49": [6.08, 7.02, 3.69], "O54": [1.02, 5.39, 1.93], "O57": [1.17, 3.04, 1.13], "O58": [1.35, 1.18, 2.83], "Si75": [1.93, 0.45, 4.21], "Si79": [7.63, -0.05, 3.54], "Si81": [8.02, 8.92, 5.75], "Si85": [4.99, 0.14, 4.91], "Si87": [6.13, 8.17, 4.93], "Si95": [11.89, 2.41, 3.73], "Si104": [0.08, 4.12, 1.62], "Cl110": [9.48, 0.56, 4.12]}}], "notes_on_the_results": {"warnings": ["In Si₃N₄, in both HSE06 and r²SCAN, a longer search lowered a few sites of defects in place of N by 2 eV or more, as the network rebonded about them, so these formation energies are the least settled."]}}